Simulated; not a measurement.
{"formula": "MgZn3Te4", "space_group": "I-42m", "property": "Seebeck coefficient against doping and temperature", "of": {"carriers": "holes"}, "method": {"name": "Boltzmann equation at a constant relaxation time, on r²SCAN's bands with spin–orbit coupling and without rVV10", "program": "The DFT code and BoltzTraP2 26.3.1"}, "notes": ["BoltzTraP2 interpolated the bands from 119 k-points that symmetry leaves distinct, and misses further points near the edges by about 1 meV.", "Each mass is that of one parabolic band with as many holes and the same conductivity or Seebeck coefficient.", "The values without an axis are for grains of all orientations side by side.", "While one sign of carrier conducts, the coefficient depends on how the relaxation time changes with energy, and not on its length. The second set of values has scattering in proportion to the density of states, which in doped crystals missed measurements by more, nearly always falling short, and sometimes had the wrong sign.", "The highest power factor is sought among the dopings of 10¹⁷ to 10²¹ per cm³ that give the coefficient the carriers' own sign, and leave the Fermi level within 0.5 eV of the gap.", "Doping only moves the Fermi level in the static crystal's bands, which is crude at 10²¹ per cm³. Phonon drag and polarons are left out, and whether the crystal can be so doped or so heated isn't calculated.", "The remaining notes are on the crystal's structure and ground state.", "The gap in r²SCAN+rVV10 is typically 20 to 30% too narrow, by our tests.", "With spin–orbit coupling a gap in r²SCAN+rVV10 is usually too narrow, so it needn't be nearer the real one than the gap without."], "caution": "Some of these results are doubtful; see the notes after them.", "values": {"net_doping_per_cm3": [1e+18, 1e+19, 1e+20, 1e+21], "seebeck_coefficient_microvolt_per_K": {"300 K": [477, 283, 114, 33], "600 K": [573, 376, 190, 66], "900 K": [632, 435, 244, 96]}, "seebeck_coefficient_with_scattering_by_density_of_states_microvolt_per_K": {"300 K": [422, 231, 75, 10], "600 K": [514, 318, 137, 25], "900 K": [568, 371, 182, 43]}, "seebeck_coefficient_by_axis_microvolt_per_K": {"a": {"300 K": [477, 282, 114, 32], "600 K": [573, 376, 190, 66], "900 K": [632, 435, 244, 96]}, "c": {"300 K": [478, 283, 114, 33], "600 K": [573, 376, 190, 66], "900 K": [632, 435, 244, 96]}}, "conductivity_over_relaxation_time_1e18_per_ohm_m_s": {"300 K": [0.05, 0.49, 4.7, 37], "600 K": [0.046, 0.46, 4.4, 37], "900 K": [0.043, 0.43, 4.2, 36]}, "conductivity_over_relaxation_time_by_axis_1e18_per_ohm_m_s": {"a": {"300 K": [0.049, 0.49, 4.7, 37], "600 K": [0.046, 0.46, 4.4, 37], "900 K": [0.043, 0.43, 4.2, 36]}, "c": {"300 K": [0.05, 0.49, 4.7, 37], "600 K": [0.046, 0.46, 4.5, 37], "900 K": [0.043, 0.43, 4.2, 36]}}, "undoped_seebeck_coefficient_microvolt_per_K": {"900 K": -557}, "undoped_seebeck_coefficient_with_scattering_by_density_of_states_microvolt_per_K": {"900 K": -960}, "undoped_seebeck_coefficient_by_axis_microvolt_per_K": {"a": {"900 K": -580}, "c": {"900 K": -506}}, "undoped_conductivity_over_relaxation_time_1e18_per_ohm_m_s": {"900 K": 6.7e-05}, "undoped_conductivity_over_relaxation_time_by_axis_1e18_per_ohm_m_s": {"a": {"900 K": 7e-05}, "c": {"900 K": 6.3e-05}}, "undoped_carriers_of_each_sign_per_cm3": {"900 K": 370000000000000.0}, "fermi_level_below_the_valence_band_top_eV": {"300 K": [-0.08, -0.01, 0.08, 0.34], "600 K": [-0.21, -0.09, 0.05, 0.33], "900 K": [-0.37, -0.19, 0.0, 0.31]}, "conductivity_mass_in_electron_masses": {"300 K": [0.57, 0.57, 0.6, 0.75], "600 K": [0.61, 0.61, 0.63, 0.77], "900 K": [0.65, 0.66, 0.67, 0.79]}, "seebeck_mass_in_electron_masses": {"300 K": [0.88, 0.89, 0.91, 1.1], "600 K": [0.93, 0.93, 0.95, 1.1], "900 K": [0.98, 0.98, 1.0, 1.1]}, "highest_power_factor_over_relaxation_time_1e10_W_per_m_K2_s": {"300 K": 6.2, "600 K": 18, "900 K": 34}, "doping_at_that_power_factor_per_cm3": {"300 K": 8e+19, "600 K": 3e+20, "900 K": 6e+20}, "seebeck_coefficient_at_that_power_factor_microvolt_per_K": {"300 K": 130, "600 K": 122, "900 K": 121}, "gap_of_these_bands_eV": 1.78}, "structure": {"cell": {"a": 6.179, "c": 12.318}, "sites": [["Mg", "2a", 0, 0, 0], ["Zn", "2b", 0, 0, 0.5], ["Zn", "4d", 0, 0.5, 0.25], ["Te", "8i", 0.2409, 0.2409, 0.3713]], "relaxed_in": "r²SCAN+rVV10", "starting_structure": "a calculated one from the Alexandria database"}, "ground_state": {"method": "r²SCAN+rVV10", "program": "dft", "energy_above_hull_meV_per_atom": 14, "magnetic_order": "none"}, "notes_on_the_results": {"notes": ["The bands have a gap of 1.78 eV, against a gap of 2.04 eV without spin–orbit coupling.", "Within 0.3 eV of their top, the valence bands have maxima at Γ (one valley, shared by 2 bands).", "The undoped values hang on the gap, and the coefficient above all on the assumption that electrons and holes have the same relaxation time. At 900 K they hold only for a perfect crystal, since a real one's defects can outnumber so few carriers. At 900 K the coefficient can be tens of μV/K off, since the sums count no state over 18 kT from the Fermi level. At 300 and 600 K the gap is too wide for the sums to give them."], "on_the_method": {"known_error": "In our only tests with gaps over 1 eV in r²SCAN, on three oxides and TiCoSb, whose gaps reach 2.2 eV, it fell short of all 14 measured coefficients, typically by a third."}}, "run_times": {"this_property": ["r²SCAN single point, 2 runs (8 atoms): 6 s (36 k-points) and 8 s (200 k-points) on 4 vCPUs (Intel Xeon 6975P-C).", "r²SCAN single point with band energies, 2 runs (8 atoms, 36 k-points): 6 s (bands at 13 k-points) and 10 s (bands at 49 k-points) on 4 vCPUs (AMD EPYC 9R45).", "r²SCAN+SOC single point with band energies, 3 runs (8 atoms, 36 k-points): from 24 s (bands at 8 k-points) to 76 s (bands at 40 k-points) on 4 vCPUs (Intel Xeon), summing to 2.4 min.", "r²SCAN+SOC single point with band energies (8 atoms, 36 k-points, bands at 76 k-points): 26 s on 16 vCPUs (AMD EPYC).", "BoltzTraP2, band interpolation and Boltzmann transport (8 atoms, 18 bands, 119 irreducible k-points): 13 s on 4 vCPUs (AMD EPYC).", "BoltzTraP2, band interpolation and search for valleys (8 atoms, 18 bands, 119 irreducible k-points): 11 s on 4 vCPUs (AMD EPYC).", "Together these used 20 vCPU-minutes."]}}